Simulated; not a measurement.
{"formula": "RhInSn2", "space_group": "Cmcm", "property": "Bader charges", "method": {"name": "r²SCAN, with Bader's analysis of the density", "program": "our DFT code", "known_error": "In our tests on over 100 crystals, our DFT code's and VASP's mean charges of an element differed by 0.01 e in the median, and by about 0.3 e at most, in perchlorates, where our DFT code's match a calculation with all the electrons."}, "notes": ["A Bader charge is not an oxidation state: in a salt it's usually smaller, and in an alloy it also counts how the atoms share the space.", "Our own script averages the atoms' charges, and gives any maximum of the density on a bond between two like atoms of a non-metal or metalloid to those atoms.", "Electrons between the atoms, as in an electride, count as an atom's unless the density has a maximum there.", "The values leave out spin–orbit coupling.", "The remaining notes are on the crystal's structure and ground state.", "r²SCAN puts grey tin, the reference for Sn, about 0.1 eV per atom too far below white tin, the metal (against the real difference in Mehl et al., arXiv:2010.07168). So a metal's formation energy can be about 0.1 eV too high for each Sn atom, as our fit to measured intermetallics also finds, with a wide scatter. That changes its energy above the hull only where elemental Sn is a competing phase."], "structure": {"cell": {"a": 4.161, "b": 9.692, "c": 8.537}, "sites": [["Rh", "4c", 0, 0.2152, 0.25], ["In", "4c", 0, 0.9284, 0.25], ["Sn", "8f", 0, 0.356, 0.5485]], "relaxed_in": "r²SCAN", "starting_structure": "a calculated one from the Alexandria database"}, "values": {"mean_charges_e": {"Rh": -0.89, "In": 0.48, "Sn": 0.21}, "mean_basin_volumes_Å3": {"Rh": 20.5, "In": 21.1, "Sn": 22.2}}, "ground_state": {"method": "r²SCAN", "program": "our DFT code", "energy_above_hull_meV_per_atom": 127, "magnetic_order": "none"}, "run_times": {"this_property": ["Our DFT code, r²SCAN single point with Bader charges (8 atoms, 576 k-points): 38 s on 4 vCPUs (AMD EPYC)."]}}